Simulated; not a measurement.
{"formula": "Sr4Sb2O", "space_group": "I4/mmm", "property": "Seebeck coefficient against doping and temperature", "of": {"carriers": "holes"}, "method": {"name": "Boltzmann equation at a constant relaxation time, on HSE06's bands with spin–orbit coupling, as our own script fitted them to its levels and r²SCAN's", "program": "The DFT code and BoltzTraP2 26.3.1", "known_error": "In our only tests with gaps over 1 eV in r²SCAN, on three oxides and TiCoSb, whose gaps reach 2.2 eV, it fell short of all 14 measured coefficients, typically by a third. Our checks add no k-points between the lines that a note describes, so a value can occasionally be off by several times what they show, above all where many bands cross near an edge, as in a supercell."}, "notes": ["Each mass is that of one parabolic band with as many holes and the same conductivity or Seebeck coefficient.", "The values without an axis are for grains of all orientations side by side.", "While one sign of carrier conducts, the coefficient depends on how the relaxation time changes with energy, and not on its length. The second set of values has scattering in proportion to the density of states, which in doped crystals missed measurements by more, nearly always falling short, and sometimes had the wrong sign.", "The highest power factor is sought among the dopings of 10¹⁷ to 10²¹ per cm³ that give the coefficient the carriers' own sign, and leave the Fermi level within 0.5 eV of the gap.", "Doping only moves the Fermi level in the static crystal's bands, which is crude at 10²¹ per cm³. Phonon drag and polarons are left out, and whether the crystal can be so doped or so heated isn't calculated.", "The remaining notes are on the crystal's structure and ground state.", "The gap in r²SCAN+rVV10 is typically 20 to 30% too narrow, by our tests.", "With spin–orbit coupling a gap in r²SCAN+rVV10 is usually too narrow, so it needn't be nearer the real one than the gap without."], "values": {"net_doping_per_cm3": [1e+18, 1e+19, 1e+20, 1e+21], "seebeck_coefficient_microvolt_per_K": {"300 K": [430, 246, 104, 22], "600 K": [545, 349, 169, 44], "900 K": [602, 405, 216, 68]}, "seebeck_coefficient_with_scattering_by_density_of_states_microvolt_per_K": {"300 K": [341, 161, 56, -3], "600 K": [461, 269, 108, -3], "900 K": [526, 330, 149, 7]}, "seebeck_coefficient_by_axis_microvolt_per_K": {"a": {"300 K": [425, 241, 103, 23], "600 K": [543, 348, 169, 46], "900 K": [602, 405, 217, 72]}, "c": {"300 K": [468, 276, 105, 17], "600 K": [556, 359, 170, 30], "900 K": [602, 404, 211, 43]}}, "conductivity_over_relaxation_time_1e18_per_ohm_m_s": {"300 K": [0.063, 0.61, 5.4, 32], "600 K": [0.054, 0.53, 5.0, 31], "900 K": [0.047, 0.46, 4.4, 28]}, "conductivity_over_relaxation_time_by_axis_1e18_per_ohm_m_s": {"a": {"300 K": [0.083, 0.79, 6.8, 41], "600 K": [0.069, 0.68, 6.3, 39], "900 K": [0.059, 0.59, 5.6, 37]}, "c": {"300 K": [0.023, 0.24, 2.6, 14], "600 K": [0.024, 0.24, 2.3, 13], "900 K": [0.021, 0.21, 2.0, 12]}}, "undoped_seebeck_coefficient_microvolt_per_K": {"600 K": -341, "900 K": -241}, "undoped_seebeck_coefficient_with_scattering_by_density_of_states_microvolt_per_K": {"600 K": -875, "900 K": -616}, "undoped_seebeck_coefficient_by_axis_microvolt_per_K": {"a": {"600 K": -369, "900 K": -260}, "c": {"600 K": -134, "900 K": -107}}, "undoped_conductivity_over_relaxation_time_1e18_per_ohm_m_s": {"600 K": 7.1e-06, "900 K": 0.001}, "undoped_conductivity_over_relaxation_time_by_axis_1e18_per_ohm_m_s": {"a": {"600 K": 9.4e-06, "900 K": 0.0014}, "c": {"600 K": 2.6e-06, "900 K": 0.00039}}, "undoped_carriers_of_each_sign_per_cm3": {"600 K": 46000000000000.0, "900 K": 7600000000000000.0}, "fermi_level_below_the_valence_band_top_eV": {"300 K": [-0.06, 0.01, 0.11, 0.38], "600 K": [-0.19, -0.06, 0.08, 0.37], "900 K": [-0.34, -0.16, 0.04, 0.35]}, "conductivity_mass_in_electron_masses": {"300 K": [0.45, 0.46, 0.52, 0.88], "600 K": [0.52, 0.53, 0.57, 0.92], "900 K": [0.6, 0.61, 0.64, 1.0]}, "seebeck_mass_in_electron_masses": {"300 K": [0.61, 0.65, 0.81, 0.73], "600 K": [0.74, 0.75, 0.79, 0.74], "900 K": [0.78, 0.78, 0.79, 0.78]}, "highest_power_factor_over_relaxation_time_1e10_W_per_m_K2_s": {"300 K": 5.8, "600 K": 14, "900 K": 22}, "doping_at_that_power_factor_per_cm3": {"300 K": 8e+19, "600 K": 1e+20, "900 K": 2e+20}, "seebeck_coefficient_at_that_power_factor_microvolt_per_K": {"300 K": 114, "600 K": 151, "900 K": 161}, "gap_of_these_bands_eV": 1.35}, "structure": {"cell": {"a": 4.957, "c": 17.214}, "sites": [["Sr", "4c", 0, 0.5, 0], ["Sr", "4e", 0, 0, 0.1682], ["Sb", "4e", 0, 0, 0.362], ["O", "2a", 0, 0, 0]], "relaxed_in": "r²SCAN+rVV10", "starting_structure": "a guess, made by putting other elements into another crystal's structure, and relaxing or resizing it with learned potentials"}, "ground_state": {"method": "r²SCAN+rVV10", "program": "dft", "energy_above_hull_meV_per_atom": 0, "magnetic_order": "none"}, "notes_on_the_results": {"notes": ["The bands are r²SCAN's, corrected by a fit to HSE06's own levels at 47 k-points. Near the edges the fit misses a point that is left out of it by about 2 meV, on average.", "The bands have a gap of 1.35 eV, against a gap of 1.15 eV in r²SCAN with spin–orbit coupling.", "Within 0.3 eV of their top, the valence bands have maxima at Γ (one valley) and at Γ (one valley, 0.05 eV lower).", "The sums count the calculated bands' states within 1.2 eV of the band edges, with BoltzTraP2's limit on the Fermi function's argument (fd._FD_XMAX) set to 60. For the second set, our script finds the mean squared velocity at each energy in bins of 0.005 meV, on up to eight randomly shifted k-meshes.", "BoltzTraP2 interpolated the bands from 184 k-points that symmetry leaves distinct, and misses further points near the edges by about 1 meV. The crystal's lattice planes lie up to 8.6 Å apart, so each k-point near a band edge was put on a line of 12 across the zone, at right angles to those planes. As a check, the sums were repeated with lines of half as many, and with a Fourier series that is smoother from one line to the next, each time with other random shifts. That changes the given tables of Seebeck coefficients and conductivities by 2% or less, with a coefficient's size taken as at least 86 μV/K and at most 500.", "The undoped values hang on the gap, and the coefficient above all on the assumption that electrons and holes have the same relaxation time. At 600 and 900 K they hold only for a perfect crystal, since a real one's defects can outnumber so few carriers. At 300 K so few carriers cross the gap that they aren't given.", "The remaining notes are on the crystal's structure and ground state.", "The crystal's relaxation began in space group I4mm with 7 atoms in the primitive cell, and ended within 0.03 Å of the higher symmetry of space group I4/mmm."]}, "run_times": {"this_property": ["r²SCAN single point, 2 runs (7 atoms): 10 s (75 k-points) and 18 s (243 k-points) on 4 vCPUs (AMD EPYC).", "r²SCAN single point with band energies, 4 runs (7 atoms, 75 k-points): from 7 s (bands at 13 k-points) to 19 s (bands at 50 k-points) on 4 vCPUs (AMD EPYC), summing to 45 s.", "r²SCAN+SOC single point with band energies, 3 runs (7 atoms, 75 k-points): from 16 s (bands at 38 k-points) to 19 s (bands at 30 k-points) on 16 vCPUs (AMD EPYC), summing to 52 s.", "r²SCAN+SOC single point with band energies (7 atoms, 75 k-points, bands at 6 k-points): 21 s on 4 vCPUs (AMD EPYC).", "Gaussian-process model of a hybrid's correction to the bands, 3 runs: 1 to 2 s each on 4 vCPUs, summing to 4 s.", "HSE06+SOC single point with band energies, 2 runs (7 atoms, 25 k-points, light settings): 1.9 min (bands at 23 k-points) and 2.5 min (bands at 18 k-points) on 16 vCPUs (AMD EPYC).", "r²SCAN+SOC single point with band energies (7 atoms, 75 k-points, bands at 103 k-points): 79 s on 16 vCPUs (Intel Xeon).", "BoltzTraP2, band interpolation and Boltzmann transport, 3 runs (7 atoms, 18 bands): from 13 s to 18 s (both of those: 184 irreducible k-points) on 4 vCPUs (AMD EPYC), summing to 49 s.", "BoltzTraP2, band interpolation and search for valleys (7 atoms, 18 bands, 87 irreducible k-points): 2 s on 4 vCPUs (AMD EPYC).", "Together these used 1.9 vCPU-hours."]}}